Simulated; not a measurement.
{"formula": "Ba5Sr24", "space_group": "R3m", "property": "Bader charges", "method": {"name": "r²SCAN, with Bader's analysis of the density", "program": "our DFT code", "known_error": "In our tests on over 100 crystals, our DFT code's and VASP's mean charges of an element differed by 0.01 e in the median, and by about 0.3 e at most, in perchlorates, where our DFT code's match a calculation with all the electrons."}, "notes": ["Sites are numbered by element in the order of the structure's list, and are given only where an element's atoms differ by 0.05 e or more.", "A Bader charge is not an oxidation state: in a salt it's usually smaller, and in an alloy it also counts how the atoms share the space.", "Our own script averages the atoms' charges, and gives any maximum of the density on a bond between two like atoms of a non-metal or metalloid to those atoms."], "caution": "Some of these results are doubtful; see the notes after them.", "values": {"mean_charges_e": null}, "structure": {"cell": {"a": 21.422, "c": 13.155}, "sites": [["Ba", "3a", 0, 0, 0], ["Ba", "3a", 0, 0, 0.357], ["Ba", "9b", 0.1229, 0.8771, 0.874], ["Sr", "9b", 0.104, 0.896, 0.4885], ["Sr", "9b", 0.199, 0.801, 0.1156], ["Sr", "9b", 0.2055, 0.7945, 0.6006], ["Sr", "9b", 0.2694, 0.7306, 0.3563], ["Sr", "18c", 0.0019, 0.1903, 0.1826], ["Sr", "18c", 0.0465, 0.3608, 0.3593]], "relaxed_in": "r²SCAN", "starting_structure": "a calculated one from the Alexandria database"}, "ground_state": {"method": "r²SCAN", "program": "our DFT code", "energy_above_hull_meV_per_atom": 27, "magnetic_order": "ferrimagnetic", "kind_of_order_is_decided_in_this_method": false}, "notes_on_the_results": {"notes": ["A run for this analysis departs from the ground state's: a moment differs by 0.28 μB. So one of the two isn't converged, or they are in different states. For that reason its figures, which follow, don't count as the crystal's values.", "Bader charges, in e, as each element's mean: Ba +0.75 and Sr −0.16.", "Where an element's atoms differ, their charges by site are: Ba1 +0.80, Ba2 +0.70, Ba3 +0.75, Sr1 +0.13, Sr2 +0.28, Sr3 −0.54, Sr4 −0.43, Sr5 −0.54 and Sr6 +0.20.", "The atoms' regions have mean volumes, in Å³, of: Ba 49.3 and Sr 62.4.", "The remaining notes are on the crystal's structure and ground state.", "The crystal's relaxation began in space group I-43m with 29 atoms in the primitive cell, and didn't keep that symmetry.", "The magnetic order is undecided, since a rougher run with opposed spins, which are slight within the atomic spheres, ended near or below parallel spins and wasn't followed up. DFT often gives a metal weak moments that the real one lacks, so this one's may not be real."]}, "run_times": {"this_property": ["Our DFT code, r²SCAN single point with Bader charges, 2 runs (29 atoms, 4×4×4 k-mesh, spin-polarised): 16 min to 1.9 h each on 16 vCPUs (Intel Xeon)."]}}